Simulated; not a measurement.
{"formula": "Zn2V2O7", "space_group": "C2/c", "property": "point defect", "of": {"defect": "F on O's site", "site": ["O", "8f", 0.2169, 0.4163, 0.1143]}, "method": {"name": "HSE06 supercell at one k-point, with the atoms held where r²SCAN left them after a search in PBEsol, and corrected for its size", "program": "VASP 6.6.1, with our DFT code for the band gap and the permittivities, and pydefect 0.10.1 for the correction", "known_error": "Twenty donors' levels were 0.13 eV from measured ones on average, but the eight deeper than 0.1 eV were 0.3 off and the worst 1.2."}, "notes": ["Only the nearest neighbours are listed, so longer bonds may be left out.", "In such a compound of V, HSE06's gap may be too wide as well as too narrow, and the levels' depths err with it.", "The remaining notes are on the crystal's structure and ground state.", "In our tests on thirteen oxides of pentavalent V, the gap in r²SCAN was from 13% narrower than the measured one to 30% wider, and more often wider."], "caution": "Some of these results are doubtful; see the notes after them.", "values": {"host_band_gap_eV": 4.04, "stable_charges": [1, 0], "transition_levels": [{"charges": "+1/0", "above_valence_band_eV": 2.33, "below_conduction_band_eV": 1.71}]}, "structure": {"cell": {"a": 7.47, "b": 8.262, "c": 10.1, "beta": 111.62}, "sites": [["Zn", "8f", 0.1773, 0.0744, 0.4791], ["V", "8f", 0.2436, 0.255, 0.7936], ["O", "4e", 0, 0.6879, 0.25], ["O", "8f", 0.1108, 0.096, 0.105], ["O", "8f", 0.2156, 0.2703, 0.3618], ["O", "8f", 0.2169, 0.4163, 0.1143]], "relaxed_in": "r²SCAN", "starting_structure": "a calculated one from the Materials Project"}, "ground_state": {"method": "r²SCAN", "program": "our DFT code", "energy_above_hull_meV_per_atom": 0, "magnetic_order": "none"}, "notes_on_the_results": {"notes": ["Charges from +1 to −1 were calculated, in a supercell of 88 atoms whose images lie 10.1 Å apart. There, at one mean-value k-point, away from Γ, VASP relaxed ten defect structures with PBEsol, and then, with r²SCAN, the best at each charge that the defect held. A relaxation stops, often at its first step in the second functional, once it is predicted to gain under 4 meV more in the first or 8 meV in the second, and that gain is counted. One that runs out of steps may have up to 50 meV left. The size correction (after Kumagai and Oba) uses a static permittivity of 8.7 to 10.6 by axis. Of three sites it is on the one that is lowest at a charge of +1, by 0.03 and 0.08 eV in PBEsol. Its other charges were started only there, and on another site its levels may differ. Of the four sites that O has, only three were calculated.", "VASP then ran HSE06 on two of the defect's structures and on the perfect cell, with the atoms held. Those are the states that were stable in r²SCAN or might become so, and the hybrid hasn't tested any other charge. The valence-band top is the perfect cell's highest level, moved by r²SCAN's step from its k-point to the true top, and the gap of 4.0 eV is HSE06's by our DFT code.", "As the Fermi level rises through the gap, the defect's charge goes from +1 to 0. (+1/0) lies 2.33 eV above the valence-band top and 1.71 eV below the conduction-band bottom. No negative state was found to be stable in the gap.", "Counting from the valence-band top, the study from r²SCAN's energies, in the same gap, has (+1/0) at 2.66 eV.", "At a charge of +1, it has 1 V at 1.80 Å and 1 Zn at 2.11 Å, where O had 1 V at 1.66 Å and 1 Zn at 1.94 Å. At a charge of 0, with one unpaired electron and 84% of the atoms' spin on one V, it has 1 V at 1.87 Å and 1 Zn at 2.03 Å, where O had 1 V at 1.66 Å and 1 Zn at 1.94 Å.", "At a charge of 0, HSE06 leaves a force of 1.2 eV/Å, net of any in the perfect cell, on an atom, so that state might gain up to some tenths of an eV by relaxing.", "At a charge of −1 the extra electrons spread widely from each of the search's usual starting structures that settled in PBEsol, whose conduction band lies too low. So four distorted starting structures were relaxed again at a k-point where that band lies 0.12 eV higher. None gave a settled structure with those electrons localised in the gap. A DX centre isn't ruled out."]}, "run_times": {"this_property": ["Our DFT code, r²SCAN single point (22 atoms, 30 k-points): 11 s on 4 vCPUs (AMD EPYC).", "Our DFT code, HSE06 single point with band energies (22 atoms, 30 k-points, bands at 2 k-points): 1.9 min on 16 vCPUs (AMD EPYC).", "Our DFT code, r²SCAN single point with band energies (22 atoms, 75 k-points, bands at 4 k-points): 13 s on 4 vCPUs (AMD EPYC).", "Our DFT code, r²SCAN DFPT Γ-point phonons, permittivity and Born charges with their ground state (22 atoms, 48 k-points, further k-points of its own for the field's response): 45 s on 16 vCPUs (AMD EPYC).", "pydefect, finite-size charge corrections, 11 runs: 2 to 3 s each on 4 vCPUs, summing to 23 s.", "Its runs, timed or not, include those on the perfect crystal, and the semilocal search for the defect's structures."]}}